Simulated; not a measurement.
{"formula": "NaYAt4", "space_group": "P2/m", "property": "one free layer's structure and bands, and the energy to peel it off the crystal", "method": {"name": "r²SCAN+rVV10, with HSE06 for the gap that is marked so", "program": "dft", "known_error": "In our tests its exfoliation energies lay within the wide scatter of measurements for three crystals and 35% under the one measurement for a fourth, the gaps of 11 monolayers were on average a fifth narrower than tunnelling spectra give on a substrate (which itself narrows them), and the ionisation energies of three dichalcogenides were within 0.15 eV of the usual values on a substrate, so that with the narrow gaps their affinities came out 0.4 to 0.6 eV too large, while wide-gap BN's ionisation energy was 1.5 eV too small. Those tests were all without HSE06."}, "notes": ["The layer's other figures leave out spin–orbit coupling.", "The layer was relaxed with about 14 Å of vacuum between its images, keeping its symmetry, and wasn't tested for distortions or unstable vibrations. Its cell is converged to about 0.3% by its stress, with any steps made between relaxations in fixed cells.", "The space group and the ground state are the bulk crystal's, as are the sizes of the errors in the later notes, though their warnings about the method hold for the layer too.", "The remaining notes are on the crystal's structure and ground state.", "Nearly all the compounds of At from which the hull is built are copies of like elements' compounds, so a missing competing phase is likelier than usual.", "Spin–orbit coupling, left out unless a result names it, is strong in At. In our r²SCAN tests it raised four astatides' formation energies by 0.2 eV per At atom, lowered KAtF₄'s by as much, and narrowed the astatides' gaps by up to 0.9 eV.", "The gap in r²SCAN+rVV10 is typically 20 to 30% too narrow, by our tests.", "With spin–orbit coupling a gap in r²SCAN+rVV10 is usually too narrow, so it needn't be nearer the real one than the gap without."], "caution": "Some of these results are doubtful; see the notes after them.", "values": {"exfoliation_energy_meV_per_Å2": 12.6, "exfoliation_energy_meV_per_atom": 74, "layer_band_gap_eV": 2.3, "layer_gap_is_direct": true, "layer_valence_top_at": "Γ", "layer_conduction_bottom_at": "Γ", "layer_band_gap_hse06_eV": 2.82, "layer_band_gap_with_spin_orbit_eV": 1.56, "layer_ionisation_energy_eV": 6.08, "layer_electron_affinity_eV": 3.78, "layer_magnetic_order": "none", "layer_thickness_between_outermost_nuclei_Å": 3.73, "layer_strain_when_freed_percent": {"least": 0.2, "greatest": 0.3}, "layer_spacing_in_the_crystal_Å": 7.13, "shortest_contact_between_layers_Å": 4.22}, "structure": {"free_layer": {"layer_group_in_its_standard_setting": "p2/m11", "cell": {"a": 4.485, "b": 7.884, "gamma": 90.0}, "columns": ["element", "x", "y", "height_Å"], "atoms": [["Na", 0.0, 0.0, 0.0], ["Y", 0.5, 0.5, 0.0], ["At", 0.0, 0.6569, -1.867], ["At", 0.5, 0.1849, -1.817], ["At", 0.5, 0.8151, 1.817], ["At", 0.0, 0.3431, 1.867]], "relaxed_in": "r²SCAN+rVV10"}, "bulk_crystal": {"cell": {"a": 7.13, "b": 4.475, "c": 7.857, "beta": 89.79}, "sites": [["Na", "1a", 0, 0, 0], ["Y", "1f", 0, 0.5, 0.5], ["At", "2m", 0.2601, 0, 0.6582], ["At", "2n", 0.258, 0.5, 0.1827]], "relaxed_in": "r²SCAN+rVV10", "starting_structure": "a guess, made by putting other elements into another crystal's structure, with its cell estimated from like compounds, by learned potentials and a fit to DFT's volumes"}}, "ground_state": {"method": "r²SCAN+rVV10", "program": "dft", "energy_above_hull_meV_per_atom": 12, "magnetic_order": "none"}, "notes_on_the_results": {"notes": ["Where the edges lie is less sure than the gap, since other valleys may come close.", "In HSE06, by the DFT code, at the same positions and without spin–orbit coupling, the layer's gap is 2.82 eV, direct or nearly so. The crystal's gap in HSE06 is 2.76 eV.", "In the DFT code's r²SCAN+rVV10, the layer's gap is 1.56 eV with spin–orbit coupling and 2.30 eV without.", "The shortest contact between the crystal's layers is At–At, which may be partly a chemical bond, unlike those in the van der Waals crystals of our tests."]}, "run_times": {"this_property": ["r²SCAN+rVV10 single point, 11 runs (6 atoms): from 15 s (60 k-points) to 41 s (15 k-points, cell with vacuum) on 4 vCPUs (Intel Xeon), summing to 4.7 min.", "r²SCAN+rVV10 relaxation in a fixed cell, 4 runs (6 atoms, 15 k-points, cell with vacuum, 4 steps): 1.7 to 1.9 min each on 4 vCPUs (Intel Xeon), summing to 7.2 min.", "r²SCAN+rVV10 single point with band energies, 2 runs (6 atoms, 15 k-points, bands at 44 k-points, cell with vacuum): 10 to 11 s each on 16 vCPUs (AMD EPYC).", "r²SCAN+rVV10 single point with band energies, 2 runs (6 atoms, 15 k-points, bands at 21 k-points, cell with vacuum): 38 to 39 s each on 4 vCPUs (Intel Xeon).", "HSE06 single point with band energies (6 atoms, 18 k-points, bands at 6 k-points): 32 s on 32 vCPUs (Intel Xeon).", "HSE06 single point with band energies (6 atoms, 48 k-points, bands at 3 k-points): 12 s on 16 vCPUs (AMD EPYC).", "r²SCAN+rVV10+SOC single point with band energies, 2 runs (6 atoms, 15 k-points, cell with vacuum): 28 s (bands at 10 k-points) and 7.3 min (with a search for the band edges over many further k-points) on 16 vCPUs (AMD EPYC).", "Together these used 3.4 vCPU-hours."]}}